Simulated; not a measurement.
{"formula": "Y2Sc2Sn2N", "space_group": "I4/mmm", "property": "a calculation that gave no result", "of": {"calculation": "magnetocrystalline anisotropy", "settings": {"functional": "r2SCAN", "self-consistent": false}}, "method": {"name": "magnetocrystalline anisotropy, for the crystal as relaxed in r²SCAN", "program": "dft"}, "caution": "The crystal's structure or ground state is in some doubt; see the notes after the results.", "structure": {"cell": {"a": 4.433, "c": 15.873}, "sites": [["Y", "4e", 0, 0, 0.1608], ["Sc", "4c", 0, 0.5, 0], ["Sn", "4e", 0, 0, 0.3635], ["N", "2a", 0, 0, 0]], "relaxed_in": "r²SCAN", "starting_structure": "a calculated one from the Alexandria database"}, "ground_state": {"method": "r²SCAN", "program": "dft", "energy_above_hull_meV_per_atom": 0, "magnetic_order": "ferromagnetic"}, "notes_on_the_results": {"notes": ["The anisotropy is not settled, since the spins' response to spin–orbit coupling could not be solved.", "The remaining notes are on the crystal's structure and ground state.", "DFT often gives a metal weak moments that the real one lacks, so this one's may not be real."]}, "run_times": {"this_calculation": ["r²SCAN single point with force-theorem magnetic anisotropy, stopped by an error (7 atoms, 243 k-points, spin-polarised): 18 s on 16 vCPUs (AMD EPYC)."]}}